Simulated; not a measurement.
{"formula": "NbAl10", "space_group": "Fd-3m", "property": "optical response and colour of a metal", "method": {"name": "r²SCAN", "program": "dft", "known_error": "In our tests on 21 metals, its reflectance near 633 nm missed the measured one by 4 percentage points in the median, but by 19 to 28 in copper, TiN and AuAl₂, and in an earlier test by 38 in VN."}, "notes": ["The spectrum is that of independent particles, without local fields or spin–orbit coupling. The free electrons' damping isn't calculated, but taken as 0.1 eV. The transitions between bands are smeared by 0.1 eV, and their lifetimes, which would smooth peaks and dips, are left out.", "A reflectance is a flat surface's at normal incidence, and the colour is that of its mirror reflection in daylight. They and ε are means over polarisations. The film is free-standing and has that mean ε, and the sunlight is AM1.5G. The sphere is far smaller than the wavelength, and a value for a range is a mean over photon energy.", "The lowest plasmon is taken as the first energy at which ε₁ rises through zero with an ε₂ under 2, or under 5 if that zero is sharp. The strongest peak of energy loss can lie far higher. Over 8 eV ε₁ often grazes zero, so the plasmon can be many eV wide, and another zero could have counted. Its energy hasn't been tested against measurement."], "structure": {"origin_choice": 2, "cell": {"a": 14.601}, "sites": [["Nb", "16c", 0, 0, 0], ["Al", "16d", 0.5, 0.5, 0.5], ["Al", "48f", 0.2671, 0.125, 0.125], ["Al", "96g", 0.0606, 0.0606, 0.8209]], "relaxed_in": "r²SCAN", "starting_structure": "a guess, made by putting other elements into another crystal's structure, and relaxing or resizing it with learned potentials"}, "values": {"unscreened_plasma_energy_of_free_electrons_eV": 2.4, "lowest_plasmon_eV": 16.2, "interband_onset_eV": null, "reflectance_percent": {"450 nm": 65, "550 nm": 65, "633 nm": 65, "650 nm": 66}, "permittivity_at_633_nm": {"ε1": -6.8, "ε2": 33}, "interband_ε2": {"0.5 eV": 76, "0.75 eV": 65, "1 eV": 68, "1.25 eV": 66, "1.5 eV": 50, "2 eV": 33, "3 eV": 22, "5 eV": 7.3}, "plasmonic_quality_−ε1/ε2_at_633_nm": 0.2, "colour_CIELAB": {"L*": 84, "a*": 0, "b*": 0, "C*": 1}, "sunlight_absorbed_by_an_opaque_piece_percent": 33, "daylight_through_a_10_nm_film_percent": 12, "absorption_of_a_small_sphere_in_water_um2_per_um3": {"400 to 700 nm": 9.2, "700 to 1350 nm": 2.6}, "mean_interband_ε2_from_800_to_2500_nm": 65}, "ground_state": {"method": "r²SCAN", "program": "dft", "energy_above_hull_meV_per_atom": 74, "magnetic_order": "none"}, "notes_on_the_results": {"notes": ["The mean ε₁ first rises through zero at 0.51 eV, but with an ε₂ of 79 that is too damped to count as a plasmon. The lowest zero that is sharp, or has little loss, is the plasmon at 16.20 eV.", "The mean ε₂ of the transitions between bands is already over 1 at 0.3 eV, the lowest energy that is looked at, so no onset is given. A clear window, in which it stays under 1 just above the plasmon, is looked for only where the plasmon lies under 5 eV.", "The absorption of a small sphere of it in water has no strong, clear peak between 0.5 and 5 eV, but rises to 46 μm² per μm³ by 5 eV. The sphere's plasmon needs ε₁ near −3.5 and a small ε₂."]}, "run_times": {"this_property": ["r²SCAN single point with independent-particle optics (44 atoms, 5×5×5 k-mesh, 334 bands, k·p interpolation between the k-points): 51 s on 16 vCPUs (AMD EPYC)."]}}